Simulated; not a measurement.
{"series": "A free film of polar orthorhombic (Pca2₁) ZrO2 with (111) faces, 5 layers of cations thick, in a 1×2 cell, at its crystal's own lattice, with n × (OH⁻ added on the polarisation's positive face and H⁺ added on its negative one) in the cell", "what_changes": "the number n", "about": "These values are gathered from the members' own records, and the series may have further members that aren't given here. A pair of members is compared in the methods that have both. The methods disagree on it if two put it in opposite orders, each by more than any stated margin, and it's otherwise too close to tell if one is within that margin. Signs are counted likewise. A percentage is null where the mean size is within the margin. Agreement between methods doesn't show that they're right.", "quantities": [{"quantity": "the film's energy over the compound's usual crystal, against free H2O at 0 K, in meV per cation", "methods_and_checks": ["Single points, in VASP unless another code is named, on r²SCAN+rVV10 structures that the learned potential PET-MAD searched, at 0 K with static nuclei. One-shot HSE06 is HSE06's energy and levels on r²SCAN+rVV10's orbitals, without self-consistency. It hasn't been checked against measurements. A search with twice the effort, from another seed, found a lower form, by over 0.02 J/m², in 3 of 34 films with an ending or moved ions that keep their phase. The largest gain was 0.09 J/m², or 8% of their mean surface energy. The records give the forms so found, but a film with no such start may have missed as much."], "members": [{"member": "n = 1", "note": "Its faces have over 11 μC/cm² of uncancelled charge.", "r²SCAN+rVV10": 421.5, "r²SCAN": 373.4, "PBEsol": 364.3, "LDA": 409.5, "one-shot HSE06": 363.2}, {"member": "n = 3", "note": "Its faces have over 11 μC/cm² of uncancelled charge.", "r²SCAN+rVV10": 332.6, "r²SCAN": 297.2, "PBEsol": 289.9, "LDA": 313.5, "one-shot HSE06": 305.3}], "agreement": {"margin": 3.0, "all methods": {"on_each_member's_sign": {"agree": 2, "disagree": 0}, "on_each_pair's_order": {"agree": 1, "disagree": 0}}, "r²SCAN against r²SCAN+rVV10": {"on_each_member's_sign": {"agree": 2, "disagree": 0}, "on_each_pair's_order": {"agree": 1, "disagree": 0}, "mean_difference": -41.8, "mean_absolute_difference_as_percent_of_the_mean_size": 11.1, "mean_absolute_difference_in_changes_between_members_as_percent_of_their_mean_size": 14.3}, "PBEsol against r²SCAN+rVV10": {"on_each_member's_sign": {"agree": 2, "disagree": 0}, "on_each_pair's_order": {"agree": 1, "disagree": 0}, "mean_difference": -50.0, "mean_absolute_difference_as_percent_of_the_mean_size": 13.2, "mean_absolute_difference_in_changes_between_members_as_percent_of_their_mean_size": 16.3}, "LDA against r²SCAN+rVV10": {"on_each_member's_sign": {"agree": 2, "disagree": 0}, "on_each_pair's_order": {"agree": 1, "disagree": 0}, "mean_difference": -15.6, "mean_absolute_difference_as_percent_of_the_mean_size": 4.1, "mean_absolute_difference_in_changes_between_members_as_percent_of_their_mean_size": 8.0}, "one-shot HSE06 against r²SCAN+rVV10": {"on_each_member's_sign": {"agree": 2, "disagree": 0}, "on_each_pair's_order": {"agree": 1, "disagree": 0}, "mean_difference": -42.8, "mean_absolute_difference_as_percent_of_the_mean_size": 11.4, "mean_absolute_difference_in_changes_between_members_as_percent_of_their_mean_size": 34.9}}}, {"quantity": "the film's gap, in eV", "methods_and_checks": ["Single points, in VASP unless another code is named, on r²SCAN+rVV10 structures that the learned potential PET-MAD searched, at 0 K with static nuclei. One-shot HSE06 is HSE06's energy and levels on r²SCAN+rVV10's orbitals, without self-consistency. The crystals' ionisation energies in HSE06, one-shot or self-consistent, against 9 from photoemission on oxides and GaN: 7% off on average (our mark is 10%), and 3 are too large in size; the changes between them are 71% off (mark 50%), and 24 of 27 go the right way. This missed our marks. A search with twice the effort, from another seed, found a lower form, by over 0.02 J/m², in 3 of 34 films with an ending or moved ions that keep their phase. The largest gain was 0.09 J/m², or 8% of their mean surface energy. The records give the forms so found, but a film with no such start may have missed as much. With hydrogen on the faces, the levels depend on which of several nearly tied arrangements is lowest. In 33 of our first 94 watered films with several forms, those within 0.1 eV of each other differed by over 0.5 eV in the vacuum's step, and by up to 1.9 eV, or 30% of an ionisation energy. One-shot gaps are wider than self-consistent ones by 10% in TiO2, 32% in CeO2, and within 5% of them in our other compounds that had both."], "members": [{"member": "n = 1", "note": "Its faces have over 11 μC/cm² of uncancelled charge.", "r²SCAN+rVV10": 3.5, "one-shot HSE06": 4.7}, {"member": "n = 3", "note": "Its faces have over 11 μC/cm² of uncancelled charge.", "r²SCAN+rVV10": 3.89, "one-shot HSE06": 5.1}], "agreement": {"margin": 0.05, "one-shot HSE06 against r²SCAN+rVV10": {"on_each_member's_sign": {"agree": 2, "disagree": 0}, "on_each_pair's_order": {"agree": 1, "disagree": 0}, "mean_difference": 1.2, "mean_absolute_difference_as_percent_of_the_mean_size": 32.6, "mean_absolute_difference_in_changes_between_members_as_percent_of_their_mean_size": 2.6}}}, {"quantity": "the energy of the change from the bare film, against free H2O at 0 K, in eV for each pair of charges", "methods_and_checks": ["Single points, in VASP unless another code is named, on r²SCAN+rVV10 structures that the learned potential PET-MAD searched, at 0 K with static nuclei. One-shot HSE06 is HSE06's energy and levels on r²SCAN+rVV10's orbitals, without self-consistency. It hasn't been checked against measurements. A search with twice the effort, from another seed, found a lower form, by over 0.02 J/m², in 3 of 34 films with an ending or moved ions that keep their phase. The largest gain was 0.09 J/m², or 8% of their mean surface energy. The records give the forms so found, but a film with no such start may have missed as much."], "members": [{"member": "n = 1", "note": "Its faces have over 11 μC/cm² of uncancelled charge.", "r²SCAN+rVV10": -2.684, "r²SCAN": -2.468, "PBEsol": -2.27, "LDA": -2.746, "one-shot HSE06": -2.196}, {"member": "n = 3", "note": "Its faces have over 11 μC/cm² of uncancelled charge.", "r²SCAN+rVV10": -2.08, "r²SCAN": -1.839, "PBEsol": -1.748, "LDA": -2.195, "one-shot HSE06": -1.503}], "agreement": {"margin": 0.03, "all methods": {"on_each_member's_sign": {"agree": 2, "disagree": 0}, "on_each_pair's_order": {"agree": 1, "disagree": 0}}, "r²SCAN against r²SCAN+rVV10": {"on_each_member's_sign": {"agree": 2, "disagree": 0}, "on_each_pair's_order": {"agree": 1, "disagree": 0}, "mean_difference": 0.229, "mean_absolute_difference_as_percent_of_the_mean_size": 9.6, "mean_absolute_difference_in_changes_between_members_as_percent_of_their_mean_size": 4.1}, "PBEsol against r²SCAN+rVV10": {"on_each_member's_sign": {"agree": 2, "disagree": 0}, "on_each_pair's_order": {"agree": 1, "disagree": 0}, "mean_difference": 0.373, "mean_absolute_difference_as_percent_of_the_mean_size": 15.7, "mean_absolute_difference_in_changes_between_members_as_percent_of_their_mean_size": 13.6}, "LDA against r²SCAN+rVV10": {"on_each_member's_sign": {"agree": 2, "disagree": 0}, "on_each_pair's_order": {"agree": 1, "disagree": 0}, "mean_difference": -0.0885, "mean_absolute_difference_as_percent_of_the_mean_size": 3.7, "mean_absolute_difference_in_changes_between_members_as_percent_of_their_mean_size": 8.8}, "one-shot HSE06 against r²SCAN+rVV10": {"on_each_member's_sign": {"agree": 2, "disagree": 0}, "on_each_pair's_order": {"agree": 1, "disagree": 0}, "mean_difference": 0.533, "mean_absolute_difference_as_percent_of_the_mean_size": 22.4, "mean_absolute_difference_in_changes_between_members_as_percent_of_their_mean_size": 14.7}}}, {"quantity": "the vacuum's level beside the polarisation's negative face, over that beside its positive one, in eV", "methods_and_checks": ["Single points, in VASP unless another code is named, on r²SCAN+rVV10 structures that the learned potential PET-MAD searched, at 0 K with static nuclei. One-shot HSE06 is HSE06's energy and levels on r²SCAN+rVV10's orbitals, without self-consistency. It hasn't been checked against measurements. A search with twice the effort, from another seed, found a lower form, by over 0.02 J/m², in 3 of 34 films with an ending or moved ions that keep their phase. The largest gain was 0.09 J/m², or 8% of their mean surface energy. The records give the forms so found, but a film with no such start may have missed as much. With hydrogen on the faces, the levels depend on which of several nearly tied arrangements is lowest. In 33 of our first 94 watered films with several forms, those within 0.1 eV of each other differed by over 0.5 eV in the vacuum's step, and by up to 1.9 eV, or 30% of an ionisation energy."], "members": [{"member": "n = 1", "note": "Its faces have over 11 μC/cm² of uncancelled charge.", "r²SCAN+rVV10": 0.74, "r²SCAN": 0.74, "PBEsol": 0.67, "LDA": 0.68}, {"member": "n = 3", "note": "Its faces have over 11 μC/cm² of uncancelled charge.", "r²SCAN+rVV10": -0.66, "r²SCAN": -0.66, "PBEsol": -0.6, "LDA": -0.61}], "agreement": {"margin": 0.05, "all methods": {"on_each_member's_sign": {"agree": 2, "disagree": 0}, "on_each_pair's_order": {"agree": 1, "disagree": 0}}, "r²SCAN against r²SCAN+rVV10": {"on_each_member's_sign": {"agree": 2, "disagree": 0}, "on_each_pair's_order": {"agree": 1, "disagree": 0}, "mean_difference": 0.0, "mean_absolute_difference_as_percent_of_the_mean_size": 0.0, "mean_absolute_difference_in_changes_between_members_as_percent_of_their_mean_size": 0.0}, "PBEsol against r²SCAN+rVV10": {"on_each_member's_sign": {"agree": 2, "disagree": 0}, "on_each_pair's_order": {"agree": 1, "disagree": 0}, "mean_difference": -0.005, "mean_absolute_difference_as_percent_of_the_mean_size": 9.3, "mean_absolute_difference_in_changes_between_members_as_percent_of_their_mean_size": 9.3}, "LDA against r²SCAN+rVV10": {"on_each_member's_sign": {"agree": 2, "disagree": 0}, "on_each_pair's_order": {"agree": 1, "disagree": 0}, "mean_difference": -0.005, "mean_absolute_difference_as_percent_of_the_mean_size": 7.9, "mean_absolute_difference_in_changes_between_members_as_percent_of_their_mean_size": 7.9}}}, {"quantity": "the polar shift in the film's middle, as a percentage of the crystal's", "methods_and_checks": ["Single points, in VASP unless another code is named, on r²SCAN+rVV10 structures that the learned potential PET-MAD searched, at 0 K with static nuclei. One-shot HSE06 is HSE06's energy and levels on r²SCAN+rVV10's orbitals, without self-consistency. It hasn't been checked against measurements. A search with twice the effort, from another seed, found a lower form, by over 0.02 J/m², in 3 of 34 films with an ending or moved ions that keep their phase. The largest gain was 0.09 J/m², or 8% of their mean surface energy. The records give the forms so found, but a film with no such start may have missed as much. With hydrogen on the faces, the levels depend on which of several nearly tied arrangements is lowest. In 33 of our first 94 watered films with several forms, those within 0.1 eV of each other differed by over 0.5 eV in the vacuum's step, and by up to 1.9 eV, or 30% of an ionisation energy."], "members": [{"member": "n = 1", "note": "Its faces have over 11 μC/cm² of uncancelled charge.", "r²SCAN+rVV10": 89.0}, {"member": "n = 3", "note": "Its faces have over 11 μC/cm² of uncancelled charge.", "r²SCAN+rVV10": 127.0}]}]}